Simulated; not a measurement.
{"formula": "EuB5O7F3", "space_group": "Cmc2_1", "property": "magnetic ordering temperature, exchange couplings and magnons", "method": {"name": "r²SCAN+U (U = 5.4 eV on Eu) linear response, with a classical Monte Carlo", "program": "The DFT code and UppASD 6.0.2", "known_error": "In our tests its ordering temperature was within a fifth of the measured one for two antiferromagnetic insulators of Eu, but up to nearly twice it for two ferromagnetic ones and for MnF₂, and 14 to 41% too low for 9 of 12 insulators of 3d elements."}, "notes": ["These values belong to the calculated collinear order, which may well not be the real one, and another order would have others.", "The spins are turned slightly, with all the electrons free to relax, and the energy is mapped on E = −Σ J e·e over pairs of unit vectors, so a positive J favours parallel spins.", "The response is on a k-mesh of 64 points, with 332 empty bands and a smearing of 0.05 eV.", "The remaining notes are on the crystal's structure and ground state.", "r²SCAN can make the volume of a compound of divalent Eu 5% too small.", "r²SCAN puts europium's filled 4f states too high, so the real gap may be much wider than r²SCAN's.", "r²SCAN can choose the wrong magnetic order, or give one to a crystal that really has none."], "caution": "Some of these results are doubtful; see the notes after them.", "values": {"curie_temperature_K": null}, "structure": {"cell": {"a": 10.015, "b": 8.674, "c": 8.081}, "sites": [["Eu", "4a", 0, 0.2409, 0], ["B", "4a", 0, 0.1748, 0.3857], ["B", "8b", 0.135, 0.3573, 0.58], ["B", "8b", 0.2337, 0.2345, 0.3269], ["O", "4a", 0, 0.3104, 0.5041], ["O", "8b", 0.1146, 0.1753, 0.2783], ["O", "8b", 0.1497, 0.2875, 0.7417], ["O", "8b", 0.2429, 0.3163, 0.4706], ["F", "4a", 0, 0.0407, 0.4865], ["F", "8b", 0.132, 0.4796, 0.0959]], "relaxed_in": "r²SCAN", "starting_structure": "a guess, made by putting other elements into another crystal's structure, and relaxing or resizing it with learned potentials"}, "ground_state": {"method": "r²SCAN", "program": "dft", "energy_above_hull_meV_per_atom": 0, "magnetic_order": "ferromagnetic", "kind_of_order_is_decided_in_this_method": false}, "notes_on_the_results": {"notes": ["In this calculation it is an insulator. Its spins are Eu 7.00 μB, with what they induce around them.", "No coupling reaches 0.01 meV, so its spins are as good as free, and there are no values.", "In our tests this response put near neighbours' couplings up to about 4 meV too far in favour of the order that it started from. With couplings as weak as these, that can decide whether the order is stable, and raise its temperature and its magnons' energies and speeds.", "The remaining notes are on the crystal's structure and ground state.", "The magnetic order is undecided, since the lowest states are too close to rank with confidence.", "The gap depends on the order: in r²SCAN and on the same k-points, another state, with opposed spins and no net moment, has a gap that is 0.06 eV wider."]}, "run_times": {"this_property": ["r²SCAN+U single point (32 atoms, 48 k-points, spin-polarised, light settings): 17 s on 16 vCPUs (Intel Xeon).", "r²SCAN+U single point with exchange couplings (32 atoms, 64 k-points, spin-polarised): 11 min on 16 vCPUs (Intel Xeon).", "Together these used 3.0 vCPU-hours."]}}